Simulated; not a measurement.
{"formula": "Sc2Pt2SbAs", "space_group": "Pm", "property": "Mössbauer parameters", "of": {"nucleus": "121Sb"}, "method": {"name": "r²SCAN", "program": "dft", "known_error": "In our tests its isomer shifts missed 16 measured ones by 0.5 mm/s on average, and its quadrupole couplings missed 83 measured ones of various elements, three of them Sb's, by 10% in the median."}, "notes": ["The parameters are for atoms at rest. Velocities are for the γ ray of 37.13 keV. The coupling is eQVzz, for the ground level's tabulated quadrupole moment Q of −543 mb (Stone, IAEA, INDC(NDS)-0833, 2021). A site's number counts its element's sites in the structure's order.", "The isomer shift is against InSb, from the density at the nucleus by a straight line that is fitted to the measured shifts of 16 sites. In our tests that line put InSb itself at +0.47 mm/s, and not at zero. How well it ranks similar crystals hasn't been tested.", "Spin–orbit coupling is left out, which can move the gradients at and beside Pt and Sb. In our tests it moved some heavy elements' by next to nothing, and Bi's in Bi₂Se₃ by over half.", "The remaining notes are on the crystal's structure and ground state.", "With spin–orbit coupling a gap in r²SCAN is usually too narrow, so it needn't be nearer the real one than the gap without."], "caution": "The crystal's structure or ground state is in some doubt; see the notes after the results.", "values": {"sites": {"Sb1": {"isomer_shift_mm_per_s": 2.08, "quadrupole_coupling_mm_per_s": -0.2, "Vzz_1e21_V_per_m2": 0.46, "asymmetry": 0.8, "Vzz_axis": "towards a neighbouring Pt"}, "Sb2": {"isomer_shift_mm_per_s": 2.07, "quadrupole_coupling_mm_per_s": -0.97, "Vzz_1e21_V_per_m2": 2.21, "asymmetry": 0.75, "Vzz_axis": "at 68° to its shortest bond (to Pt)"}, "Sb3": {"isomer_shift_mm_per_s": 2.08, "quadrupole_coupling_mm_per_s": -0.76, "Vzz_1e21_V_per_m2": 1.74, "asymmetry": 0.04, "Vzz_axis": "at 89° to its shortest bond (to Pt)"}, "Sb4": {"isomer_shift_mm_per_s": 2.11, "quadrupole_coupling_mm_per_s": -0.97, "Vzz_1e21_V_per_m2": 2.21, "asymmetry": 0.74, "Vzz_axis": "towards a neighbouring Pt"}}, "mean_isomer_shift_mm_per_s": 2.09}, "structure": {"cell": {"a": 10.818, "b": 4.419, "c": 10.82, "beta": 109.51}, "sites": [["Sc", "1a", 0, 0, 0], ["Sc", "1a", 0.2412, 0, 0.7442], ["Sc", "1a", 0.4882, 0, 0.4928], ["Sc", "1a", 0.7365, 0, 0.2499], ["Sc", "1b", 0.1224, 0.5, 0.3723], ["Sc", "1b", 0.3654, 0.5, 0.124], ["Sc", "1b", 0.611, 0.5, 0.8658], ["Sc", "1b", 0.8673, 0.5, 0.6249], ["Pt", "1a", 0.2439, 0, 0.4957], ["Pt", "1a", 0.489, 0, 0.2481], ["Pt", "1a", 0.7413, 0, 0.9964], ["Pt", "1a", 0.9957, 0, 0.7515], ["Pt", "1b", 0.121, 0.5, 0.1237], ["Pt", "1b", 0.3614, 0.5, 0.8678], ["Pt", "1b", 0.6121, 0.5, 0.616], ["Pt", "1b", 0.8632, 0.5, 0.3731], ["Sb", "1a", 0.4894, 0, 0.9955], ["Sb", "1a", 0.7409, 0, 0.7459], ["Sb", "1a", 0.9916, 0, 0.4973], ["Sb", "1b", 0.8664, 0.5, 0.1223], ["As", "1a", 0.2439, 0, 0.2479], ["As", "1b", 0.1186, 0.5, 0.873], ["As", "1b", 0.366, 0.5, 0.6195], ["As", "1b", 0.6145, 0.5, 0.372]], "relaxed_in": "r²SCAN", "starting_structure": "a calculated one from the Open Quantum Materials Database"}, "ground_state": {"method": "r²SCAN", "program": "dft", "energy_above_hull_meV_per_atom": 23, "magnetic_order": "none"}, "notes_on_the_results": {"notes": ["By Löwdin's projections, Sb2's valence shell holds 1.59 s and 3.82 p electrons, of which the p orbital along the axis of Vzz holds 1.27 electrons, and the two across it 1.28 each on average; Sb3's valence shell holds 1.59 s and 3.81 p electrons, of which the p orbital along the axis of Vzz holds 1.26 electrons, and the two across it 1.28 each on average; Sb4's valence shell holds 1.59 s and 3.81 p electrons, of which the p orbital along the axis of Vzz holds 1.26 electrons, and the two across it 1.28 each on average. These counts move charge from anions to cations, so they compare only between sites with like neighbours, and to about 0.03 electron. In our tests an imbalance of under 0.2 electron followed the gradient poorly. In a few test crystals an s electron was worth about −19 mm/s of shift, and a p electron +1.", "The remaining notes are on the crystal's structure and ground state.", "Without spin–orbit coupling, a narrow gap in r²SCAN of a compound of Sb, Te, Hg or Tl can be too wide as well as too narrow."]}, "run_times": {"this_property": ["r²SCAN single point with electric field gradients (24 atoms, 84 k-points): 30 s on 16 vCPUs (AMD EPYC).", "r²SCAN single point (24 atoms, 84 k-points): 51 s on 16 vCPUs (AMD EPYC).", "Together these used 22 vCPU-minutes."]}}